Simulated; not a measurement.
{"film": "Rh", "face": "Rh(100)", "precursor": "[RhCl(CO)2]2", "co_reactants": ["Al(CH3)3"], "about": "A calculated cycle of thermal atomic layer deposition (ALD), in growth on one face of the film itself, so it says nothing of nucleation on another material. Its values are calculated, and use a measurement only where they say so. The precursor and the process may never have been tried, and volatility wasn't calculated. * marks an adsorbed species, (g) a gas and (s) a solid. Formulas show which atoms are joined, and no multiple bonds.", "caveat": "In rev-vdW-DF2's tests of this slab with Cl, CO and an adatom, a finer k-mesh than the energies' moved an energy of adsorption by up to 0.01 eV (0.6%), a wider cell (where the site was the same) by 0.007 eV (0.4%), and more held layers by 0.02 eV (1.1%), where the percentages are of those energies' mean size.", "series": ["Thermal ALD on Rh(100) with Al(CH3)3, in which the metal's precursor changes", "Thermal ALD on Rh(100) from [RhCl(CO)2]2, in which the co-reactant changes", "Thermal ALD from [RhCl(CO)2]2 and Al(CH3)3, in which the film or its face changes"], "conditions": "[RhCl(CO)2]2 at 10 Pa for 2 s, then Al(CH3)3 at 100 Pa for 10 s, each followed by 5 s in vacuum. Single RhCl(CO)2 units are in equilibrium with larger molecules, which are taken to land as such units with no barrier. Single Al(CH3)3 units are in equilibrium with larger molecules, which are taken to land as such units with no barrier.", "method": {"slab": "The slab was cut from the crystal at rev-vdW-DF2's lattice (a = 3.811 Å), and is 7.6 Å thick, with its lowest 60% of atoms held. In rev-vdW-DF2 its surface energy is 14% above that of the lowest face that was tried, (111).", "dft": "Plane-wave PAW DFT in our DFT code. Each adsorbed fragment and each step was calculated alone on a slab about 11 to 14 Å wide. Learned potentials proposed poses and paths, and rev-vdW-DF2 gave the structures and the adsorbates' harmonic vibrations. r²SCAN+rVV10, optB88-vdW and RPBE are single points on those. optB88-vdW is close kin to rev-vdW-DF2, so their agreement shows little. RPBE has no dispersion, and can leave a molecule unbound on those structures, which acts as a false barrier to its landing, so its kinetics means little for bulky precursors.", "network": "The steps were listed by rule: the loss of each ligand, the scissions of small fragments, chosen transfers of H and of ligands, and the ways to volatile products. A step outside that list may be faster. A metal complex or silane that any of our cycles doses is taken only in the pose in which it lands, even where a step makes it on the face. Some have a form that is lower by 0.2 to about 2 eV, so such a step can be far too slow. No step here joins C* to C2*, which can matter. The co-reactant by itself runs on all this cycle's steps, which depend on the precursor's ligands, so its own deposit, and whether growth counts as self-limited, can differ greatly between cycles on one face.", "rates": "Harmonic transition-state theory, on the adsorbates' own modes less a saddle's lowest, with those under 50 cm⁻¹ raised to that, and ideal gases with their full entropy. There's no tunnelling, and equivalent paths count once. Diffusion and a molecule's landing in its adsorbed state are assumed to have no barrier. An atom joins or leaves a solid, with no barrier, as a bare adatom. On a flat face a lone one usually lies well above the solid, so the last ligand may leave more easily at a real step or island. A metal atom can also do so with one of the face's O, as at a kink, and in a further run with one halogen. Either can give etching, which may or may not be real. Where DFT's layers of a compound film's own elements, or of Al or Zn, gather into islands, atoms also pass straight between those and the solids, which can speed etching as well as growth, though a step's values are a lone adatom's. Other atoms first have to leave theirs.", "simulation": "Our own mean-field rate equations, with 15 sites a nm² and nothing fitted to measurements, ran from the clean face for up to 100 cycles. Residues can go on building up for thousands, so even a growth that isn't marked as still changing may later fall, or stop. By-products never return, one with a metal, Si or B but no C or H leaves no faster than its vapour pressure in that functional allows (where it isn't also a reactant, and the calculated solids and 100 Pa of O2 can make it up; RPBE's is often many powers of ten above the others', and can give false etching), and the face keeps its structure. In a cycle, residues stay on top and block the face, and a solid that their chemical potentials favour is only noted. The precursor was also run by itself, on the steps that all its cycles on this face share, and once more with its metal's carbides, nitrides, oxides and phosphides free to grow and one atomic layer of the film within reach. Any carbon of its own can also become graphite, with no barrier, in a third such run, and in no other. In those three its own O, and its N except on a nitride, are crowded as its other fragments are. No other solid has a surface of its own, so the model can miss the growth of an oxide that ends a real window. The cycles ended sooner only where they repeated exactly, or were very slow to integrate. Any others are marked as still changing if their deposit varied by over 5% plus 0.005 atoms a nm² in the last 30, unless they swing. A swing's mean can depend on the time steps. Bare foreign adatoms that are under 1e-20 a site name no solid, unless the face also holds islands of them, or bare carbon chains. A gas whose solids weren't calculated is assumed to have another halide's vapour pressure: RhCl3 takes RhI3's. In rev-vdW-DF2 at 300 °C, 37 pairs of one metal's like chlorides, bromides and iodides, of which at least one was under 100 Pa, differed by a mean 0.8 powers of ten (6% of the free energy of vaporisation), and Mo's and Rh's fluorides by up to 4.", "crowding": "A fragment's binding weakens as in DFT's layers of it, or of one with the same two or more atoms other than H, and steeply beyond the densest, which a small cell can make too sharp for a large ligand. Any other, and NH3, is raised by the layer's spreading pressure times its van der Waals footprint, and if it's volatile by at most its binding. Any attraction in DFT's layers is left out, unless single atoms gather into islands. A gas with a calculated vapour pressure counts as volatile above 1e-4 Pa, a sharp switch that can itself start or stop the growth. Only this cycle's own layers lend their curves, so another cycle on this face may crowd the same fragment differently. A molecule that may lie on top of the layer takes almost no room, so one that evaporates slowly can pile up past a layer. A metal complex's saddle is raised as its reactants are, and any other by the mean of its two sides. There are no hydrogen bonds between unlike species, so NH3 and H2O are hindered too much. In 5678 of our rev-vdW-DF2 calculations of a fragment or a saddle in a layer of another, made after this rule was chosen, the mean rise was 0.52 eV, and 0.80 eV by this rule, whose mean error was 0.50 eV (77% of the rises' mean size). 40% of those layers were of O, CO, Cl or F, and 75% on pure metals. A full layer can jam, since a step's products need their whole size in it, which can give a false lack of growth. Growth can be very sensitive to those sizes: making one residue 7% smaller cut one cycle's a hundredfold, and giving fragments that differ only in H their own sizes, in place of one, moved some onsets by over 200 K, in several functionals alike. The model also assumes that H crowds only H, that bare metal atoms crowd only each other, that a co-reactant's own O, N, halogen, Si, B, Al or Zn species crowd only each other (but for O beside a halide or oxide precursor), and that all the rest crowd each other. In DFT's layers those groups do crowd each other. The assumption stands in for a real layer's defects and for reactions on top of it, so the groups' amounts can add up to more than a real face holds. One further run has a single group."}, "checks_against_measurements": ["This model missed our pass mark against published processes (70% of each outcome right, and temperatures within 50 K, better than guessing their median and 75% in order). So did an earlier version, whose cases guided its changes. It ran at its own doses, on flat faces, and is fitted to no case, but wasn't built blind to any. Growth counted, self-limited or not, at any temperature that the paper tried, unless one foreign solid stayed favoured. The figures are rev-vdW-DF2's. Its new cases are too few for a pass. Of 6 processes that grew the metal, it grew it in 3, but all of those are just old cases with one more dose. In 6 that grew an oxide or a nitride, it grew no metal, but nothing else either. For 7 precursors, its temperatures of decomposition were a mean 219 K from the published ones (42% of the absolute temperature; +162 K with its sign), or 120 K (23%; +40 K) if their carbon can become graphite, against 85 K for guessing their median. Many of the published ones are only upper bounds, and one is disputed. On the old cases, which are no test of the changes, it grew the metal in 19 of the 24 that did (RPBE in 4, and rev-vdW-DF2 in 2 if every adsorbate crowds every other), and wrongly in 3 of the 11 that didn't. It was off by 78 K (16%; +58 K) in 18 lowest reported temperatures of growth, against 47 K for guessing, and by 267 K (50%; +255 K) in 8 of decomposition, or 126 K (24%; +37 K) with graphite, against 86 K. Temperatures outside 50 to 650 °C count as those ends, and without graphite 9 of the 15 precursors didn't decompose below 650 °C. Most of the processes that grew the metal burn the ligands of Ru, Rh or Ir, and none confirms the model's growth from a chloride, or of a silicide or an aluminide.", "The model also missed our pass mark on published processes for Co, Cu, Ni, Pt, W and four nitrides, with no silicide or aluminide among them. They were listed beforehand, but the model was then changed after runs on closely related cycles, and a few weren't calculated. In rev-vdW-DF2 it grew the metal in 13 of 15 that did (7 if every adsorbate crowds every other, and 4 in RPBE), though two of those were only a Cu precursor's own decomposition. The count stayed at 13 until more of nitrogen's steps were added, which made it 14, but that came after these results had been seen, so the gain is no test. It grew the metal in just 2 of 12 more that had been set aside as poorer tests. It grew a conducting nitride in 2 of 10 that did, and only from 450 °C. Of 28 that gave an oxide, another nitride or nothing, it wrongly grew the conductor in 11 (4 with that crowding), and nothing in 14. With O₂ or O₃ as the only co-reactant, all 12 processes of Co, Cu, Ni and W really gave oxides, but it gave the metal in 7. It was off by a mean 122 K (23% of the absolute temperature; +89 K with its sign) in 11 lowest reported temperatures of growth, most of all on the nitrides, against 79 K for guessing their median. In 11 temperatures of decomposition, many only bounds and none on Cu or Ni, it was off by 264 K (51%; +264 K), or 135 K (26%; +84 K) with graphite, against 66 K. Those figures count as 650 °C the 2 that didn't grow below that, and the 7 that didn't decompose (1 with graphite).", "Against the tabulated enthalpies of 26 whole reactions of 12 precursors (halides, carbonyls and RuO₄), for each molecule of precursor, the mean absolute error was 1.57 eV (47% of the mean size) in rev-vdW-DF2, 1.59 (47%) in r²SCAN+rVV10, 1.94 (57%) in optB88-vdW and 1.76 (52%) in RPBE. Every one was too far uphill in every method, so the methods' spread doesn't show this error. VASP repeated three of them in all but RPBE, and was a further 0.05 to 0.36 eV uphill (2% to 13% of the error). In rev-vdW-DF2, 93 differences between them of over 0.3 eV (5.1 on average) were 15% off, and 95% had the right sign. So rev-vdW-DF2 missed our pass mark (0.5 eV and 15%). For 3 that burn two precursors' ligands, the mean absolute error was 5.53 eV (8.9% of the mean size) in rev-vdW-DF2, 4.46 (7.1%) in r²SCAN+rVV10, 5.67 (9.1%) in optB88-vdW and 4.88 (7.8%) in RPBE. So rev-vdW-DF2 missed our pass mark (the same).", "Against 15 barriers of small molecules on Ru, Rh, Ir and NiAl, derived from measurements (three are those of functionals that match molecular beams, one of them RPBE), the mean absolute error was 0.41 eV (46% of the mean size) in rev-vdW-DF2, 0.50 (55%) in r²SCAN+rVV10, 0.35 (39%) in optB88-vdW and 0.16 (18%) in RPBE. On average rev-vdW-DF2 put the 7 from the gas 0.56 eV (77%) too low, the 5 splittings on the surface 0.29 eV (31%) too low and the 3 recombinations 0.28 eV (22%) too high. In rev-vdW-DF2, 29 differences between them of over 0.2 eV (0.87 on average) were 58% off, and 86% had the right sign. So rev-vdW-DF2 missed our pass mark (0.2 eV and 25%, with differences under 50% off and 85% right in sign). RPBE met it. Trends between faces are barely tested. No measured case had a halogen, a precursor or a large ligand, or was on Mo or a silicide.", "Against 9 binding energies of H, O and small molecules on Ru, Rh and Ir, derived from measurements, the mean absolute error was 0.33 eV (29% of the mean size) in rev-vdW-DF2, 0.49 (43%) in r²SCAN+rVV10, 0.33 (29%) in optB88-vdW and 0.29 (25%) in RPBE. In rev-vdW-DF2, all of them were too strong. RPBE's error is mostly that of NH₃ and two alkanes, which it binds too weakly or not at all. In rev-vdW-DF2, 7 differences between them of over 0.2 eV (0.61 on average) were 25% off, and 100% had the right sign. So rev-vdW-DF2 missed our pass mark (0.2 eV and 25%, with differences under 50% off and 85% right in sign). Trends between faces are barely tested. No measured case had a halogen, a precursor or a large ligand, or was on Mo or a compound."], "this_network": {"fragments": 56, "steps": {"with a saddle": 82, "with no saddle on their lowest proposed path": 3, "with an estimated top": 5, "dropped, since a fragment of theirs falls apart by itself": 2}, "layers": 14}, "how_steps_are_given": "Each functional's list is the reaction energy and the barrier (electronic, in eV), and log10 of the rate constant per second at 200, 300 and 400 °C. All are for the bare face, and count from reactants that lie apart, so crowding changes them. A rate is the constant times each reactant's coverage, and a landing's is for one site at its dose's pressure. The bonds and the prefactor are rev-vdW-DF2's, and the prefactor goes with the electronic barrier at 300 °C. The lists of fastest steps rank only scissions, chosen transfers and desorption, and not additions or most other reverse steps, which may be faster.", "cycle": {"simulation": "rev-vdW-DF2's at 400 °C", "outcome": "no growth of Rh, with solid C favoured", "route": "A closed route for one unit of film, which doesn't run at any useful rate. It's pieced together from the commonest steps in any of that simulation's cycles, with a preference for taking up a co-reactant and for ordinary by-products.", "net": {"reaction": "RhCl(CO)2(g) + 1/6 Al(CH3)3(g) → Rh(s) + 1/6 AlCl3(g) + 1/4 C2H4(g) + 2 CO(g) + 1/2 HCl(g)", "electronic energy, and free energy at 200, 300 and 400 °C with each gas at 1 bar, in eV": {"rev-vdW-DF2": [0.22, -0.88, -1.08, -1.28], "r²SCAN+rVV10": [0.27, -0.83, -1.03, -1.24], "optB88-vdW": [0.2, -0.89, -1.1, -1.3], "RPBE": [0.57, -0.53, -0.73, -0.93]}, "agreement": "The functionals agree on the sign at 300 °C, where they differ by up to 0.37 eV, or 38% of its mean size.", "by_other_methods": {"about": "Enthalpy at 298 K, partly from measurement. The gases and the solid's free atoms are in each method, in Gaussians, with rev-vdW-DF2's vibrations. The atoms condense by their elements' measured enthalpies of sublimation (CRC Handbook, 2000), and a compound forms from its elements in rev-vdW-DF2. It has no spin–orbit coupling, whose lowering of a heavy atom would put deposition further downhill. No rate or simulation uses it. Against the tabulated enthalpies of 12 reductions of gaseous halides and oxides by H₂, the mean absolute error was 0.46 eV (20% of the mean size) in ωB97M-V, 0.55 (23%) in ωB97M(2) and 0.35 (15%) in CCSD(T). So ωB97M-V missed our pass mark (0.5 eV and 15%). On the 26 reactions by which the slabs' methods were checked, the mean absolute error was 0.72 eV (21% of the mean size) in ωB97M-V, 0.85 (25%) in ωB97M(2) and 0.32 (9.4%) in CCSD(T). On the 3 that burn ligands, the mean absolute error was 1.68 eV (2.7% of the mean size) in ωB97M-V, 1.68 (2.7%) in ωB97M(2) and 0.32 (2.1%) in CCSD(T) (on the 1 that gave a value). No scored case had Rh or Ir.", "enthalpy_at_25_°C_eV": {"CCSD(T)": -0.73, "ωB97M-V": -1.02, "ωB97M(2)": -0.53}}}, "doses": [{"dose": "[RhCl(CO)2]2", "sum": "RhCl(CO)2(g) + Al* → Rh(s) + AlCl* + 2 CO(g)", "steps": [{"step": "RhCl(CO)2(g) → RhCl(CO)2*", "rev-vdW-DF2": [-4.02, 0.0, -1.6, 0.5, 2.0], "r²SCAN+rVV10": [-4.56, 0.0, -2.8, -0.5, 1.1], "optB88-vdW": [-3.98, 0.0, -1.8, 0.4, 1.8], "RPBE": [-2.44, 0.0, 1.5, 3.0, 3.6]}, {"step": "RhCl(CO)2* → RhCl(CO)* + CO*", "rev-vdW-DF2": [-0.35, 0.05, 12.2, 12.3, 12.4], "r²SCAN+rVV10": [-0.36, 0.04, 12.4, 12.5, 12.5], "optB88-vdW": [-0.35, 0.04, 12.3, 12.4, 12.5], "RPBE": [-0.4, 0.04, 12.4, 12.4, 12.5], "bonds_at_the_saddle": "Rh–C 2.43 Å", "log10_prefactor": 12.8}, {"step": "RhCl(CO)* → RhCl* + CO*", "rev-vdW-DF2": [0.1, 0.39, 8.8, 9.5, 10.0], "r²SCAN+rVV10": [0.17, 0.36, 9.1, 9.8, 10.3], "optB88-vdW": [0.09, 0.39, 8.8, 9.5, 10.1], "RPBE": [-0.09, 0.41, 8.5, 9.3, 9.8], "bonds_at_the_saddle": "Rh–C 2.72 Å", "log10_prefactor": 12.9}, {"step": "RhCl* → Rh* + Cl*", "rev-vdW-DF2": [-0.23, 0.17, 10.5, 10.8, 11.0], "r²SCAN+rVV10": [-0.38, 0.08, 11.5, 11.7, 11.7], "optB88-vdW": [-0.2, 0.17, 10.5, 10.8, 11.0], "RPBE": [0.12, 0.41, 8.0, 8.7, 9.3], "bonds_at_the_saddle": "Rh–Cl 2.54 Å", "log10_prefactor": 12.3}, {"step": "CO* → CO(g)", "times": "2", "rev-vdW-DF2": [2.12, 2.12, -6.1, -2.3, 0.3], "r²SCAN+rVV10": [2.33, 2.33, -8.4, -4.2, -1.3], "optB88-vdW": [2.06, 2.06, -5.5, -1.8, 0.7], "RPBE": [1.66, 1.66, -1.3, 1.7, 3.7], "log10_prefactor": 16.3}, {"step": "Al* + Cl* → AlCl*", "rev-vdW-DF2": [-0.07, 0.64, 6.1, 7.3, 8.1], "r²SCAN+rVV10": [0.02, 0.76, 4.8, 6.2, 7.2], "optB88-vdW": [-0.15, 0.58, 6.7, 7.7, 8.5], "RPBE": [-0.59, 0.45, 8.1, 8.9, 9.5], "bonds_at_the_saddle": "Al–Cl 2.67 Å", "log10_prefactor": 12.9}, {"step": "Rh* → Rh(s)", "reaction_energy_eV": {"rev-vdW-DF2": -0.83, "r²SCAN+rVV10": -0.84, "optB88-vdW": -0.76, "RPBE": -0.67}}]}, {"dose": "Al(CH3)3", "sum": "1/6 Al(CH3)3(g) + AlCl* → 1/6 AlCl3(g) + Al* + 1/4 C2H4(g) + 1/2 HCl(g)", "steps": [{"step": "Al(CH3)3(g) → Al(CH3)3*", "times": "1/6", "rev-vdW-DF2": [-2.33, 0.0, 5.0, 4.9, 4.9], "r²SCAN+rVV10": [-2.85, 0.0, 5.0, 4.9, 4.9], "optB88-vdW": [-2.2, 0.0, 5.0, 4.9, 4.9], "RPBE": [-0.78, 0.0, 5.0, 4.9, 4.4]}, {"step": "Al(CH3)3* → Al(CH3)2* + CH3*", "times": "1/6", "rev-vdW-DF2": [-0.2, 0.03, 13.0, 13.1, 13.1], "r²SCAN+rVV10": [-0.18, 0.08, 13.0, 13.1, 13.1], "optB88-vdW": [-0.2, 0.01, 13.0, 13.1, 13.1], "RPBE": [-0.26, 0.0, 13.0, 13.1, 13.1], "bonds_at_the_saddle": "Al–C 2.79 Å", "log10_prefactor": 13.4}, {"step": "Al(CH3)2* → Al(CH3)* + CH3*", "times": "1/6", "rev-vdW-DF2": [-0.72, 0.06, 11.2, 11.3, 11.4], "r²SCAN+rVV10": [-0.71, 0.06, 11.1, 11.3, 11.3], "optB88-vdW": [-0.71, 0.07, 11.0, 11.2, 11.3], "RPBE": [-0.8, 0.14, 10.3, 10.6, 10.8], "bonds_at_the_saddle": "Al–C 2.38 Å", "log10_prefactor": 11.8}, {"step": "Al(CH3)* → Al* + CH3*", "times": "1/6", "rev-vdW-DF2": [0.23, 0.61, 5.8, 6.9, 7.6], "r²SCAN+rVV10": [0.19, 0.61, 5.8, 6.9, 7.6], "optB88-vdW": [0.31, 0.65, 5.3, 6.5, 7.3], "RPBE": [0.66, 0.97, 1.9, 3.7, 4.9], "bonds_at_the_saddle": "Al–C 2.85 Å", "log10_prefactor": 12.2}, {"step": "AlCl* → Al* + Cl*", "times": "5/6", "rev-vdW-DF2": [0.07, 0.7, 4.7, 6.0, 6.9], "r²SCAN+rVV10": [-0.02, 0.74, 4.3, 5.7, 6.6], "optB88-vdW": [0.15, 0.74, 4.4, 5.7, 6.7], "RPBE": [0.59, 1.04, 1.2, 3.1, 4.5], "bonds_at_the_saddle": "Al–Cl 2.67 Å", "log10_prefactor": 12.2}, {"step": "AlCl* + Cl* → AlCl2*", "times": "1/6", "rev-vdW-DF2": [0.65, 0.65, 5.3, 6.5, 7.4], "r²SCAN+rVV10": [0.76, 0.76, 4.5, 5.8, 6.8], "optB88-vdW": [0.57, 0.61, 5.8, 7.0, 7.7], "RPBE": [0.45, 0.56, 6.3, 7.3, 8.1], "bonds_at_the_saddle": "Al–Cl 2.38 Å", "log10_prefactor": 12.3}, {"step": "AlCl2* + Cl* → AlCl3*, with no saddle by assumption", "times": "1/6", "note": "Many starts of AlCl3* fell apart as they relaxed on the learned potential PET-MAD, so the simulation lets it split and rejoin with no saddle, beside any path that has one. DFT didn't test that.", "reaction_energy_eV": {"rev-vdW-DF2": 0.44, "r²SCAN+rVV10": 0.52, "optB88-vdW": 0.36, "RPBE": 0.35}}, {"step": "AlCl3* → AlCl3(g)", "times": "1/6", "rev-vdW-DF2": [2.42, 2.42, -8.6, -4.3, -1.3], "r²SCAN+rVV10": [2.83, 2.83, -12.9, -7.9, -4.4], "optB88-vdW": [2.41, 2.41, -8.5, -4.2, -1.2], "RPBE": [1.2, 1.2, 4.4, 6.5, 7.8], "log10_prefactor": 17.0}, {"step": "CH3* → CH2* + H*", "times": "1/2", "rev-vdW-DF2": [-0.22, 0.34, 10.2, 10.7, 11.0], "r²SCAN+rVV10": [-0.33, 0.34, 10.2, 10.7, 11.1], "optB88-vdW": [-0.08, 0.37, 9.9, 10.4, 10.8], "RPBE": [-0.04, 0.38, 9.7, 10.3, 10.7], "bonds_at_the_saddle": "C–H 1.66 Å", "log10_prefactor": 13.7}, {"step": "CH2* → CH* + H*", "times": "1/2", "rev-vdW-DF2": [-0.77, 0.02, 13.0, 13.1, 13.1], "r²SCAN+rVV10": [-0.81, 0.02, 13.0, 13.1, 13.1], "optB88-vdW": [-0.76, 0.05, 12.9, 12.9, 12.9], "RPBE": [-0.74, 0.03, 13.0, 13.1, 13.1], "bonds_at_the_saddle": "C–H 1.42 Å", "log10_prefactor": 13.3}, {"step": "CH* → C* + H*", "times": "1/2", "rev-vdW-DF2": [-0.2, 0.64, 7.6, 8.6, 9.3], "r²SCAN+rVV10": [-0.31, 0.61, 8.0, 9.0, 9.6], "optB88-vdW": [-0.14, 0.74, 6.7, 7.8, 8.7], "RPBE": [-0.11, 0.73, 6.7, 7.9, 8.7], "bonds_at_the_saddle": "C–H 1.39 Å", "log10_prefactor": 14.3}, {"step": "Cl* + H* → HCl(g)", "times": "1/2", "note": "No minimum was found for HCl*, whose pieces stand for it.", "rev-vdW-DF2": [2.08, 2.08, -6.7, -2.9, -0.2], "r²SCAN+rVV10": [2.45, 2.45, -10.7, -6.2, -3.0], "optB88-vdW": [2.03, 2.03, -6.2, -2.5, 0.1], "RPBE": [1.33, 1.33, 1.3, 3.7, 5.4], "log10_prefactor": 15.4}, {"step": "2 C* → C2*", "times": "1/4", "rev-vdW-DF2": [1.88, 2.67, -15.5, -10.6, -7.1], "r²SCAN+rVV10": [2.01, 2.8, -16.9, -11.7, -8.0], "optB88-vdW": [1.68, 2.59, -14.7, -9.9, -6.5], "RPBE": [1.75, 2.6, -14.7, -9.9, -6.5], "bonds_at_the_saddle": "C–C 1.80 Å", "log10_prefactor": 12.9}, {"step": "C2* + H* → CHC*", "times": "1/4", "rev-vdW-DF2": [-0.84, 0.66, 5.7, 6.9, 7.8], "r²SCAN+rVV10": [-0.73, 0.76, 4.6, 6.1, 7.1], "optB88-vdW": [-0.82, 0.67, 5.6, 6.8, 7.7], "RPBE": [-0.9, 0.65, 5.8, 7.0, 7.8], "bonds_at_the_saddle": "C–H 1.63 Å", "log10_prefactor": 12.7}, {"step": "CHC* + H* → C2H2*", "times": "1/4", "rev-vdW-DF2": [-0.09, 0.69, 5.5, 6.8, 7.7], "r²SCAN+rVV10": [0.01, 0.76, 4.8, 6.2, 7.2], "optB88-vdW": [-0.17, 0.69, 5.4, 6.7, 7.7], "RPBE": [-0.16, 0.68, 5.6, 6.9, 7.8], "bonds_at_the_saddle": "C–H 1.54 Å", "log10_prefactor": 12.8}, {"step": "C2H2* + H* → CH2CH*", "times": "1/4", "rev-vdW-DF2": [0.6, 0.7, 5.3, 6.6, 7.6], "r²SCAN+rVV10": [0.66, 0.75, 4.7, 6.2, 7.2], "optB88-vdW": [0.59, 0.71, 5.1, 6.5, 7.4], "RPBE": [0.56, 0.68, 5.5, 6.8, 7.7], "bonds_at_the_saddle": "C–H 1.51 Å", "log10_prefactor": 12.8}, {"step": "CH2CH* + H* → C2H4*", "times": "1/4", "rev-vdW-DF2": [0.2, 0.59, 6.4, 7.6, 8.4], "r²SCAN+rVV10": [0.32, 0.61, 6.1, 7.4, 8.2], "optB88-vdW": [0.06, 0.58, 6.5, 7.6, 8.5], "RPBE": [-0.02, 0.54, 6.9, 8.0, 8.8], "bonds_at_the_saddle": "C–H 1.56 Å", "log10_prefactor": 12.8}, {"step": "C2H4* → C2H4(g)", "times": "1/4", "rev-vdW-DF2": [1.43, 1.43, 1.3, 3.9, 5.6], "r²SCAN+rVV10": [1.67, 1.67, -1.2, 1.8, 3.9], "optB88-vdW": [1.4, 1.4, 1.7, 4.2, 5.9], "RPBE": [0.66, 0.66, 9.5, 10.6, 11.4], "log10_prefactor": 16.5}]}]}, "competing_reactions": {"fastest_steps_of_each_reactant_and_ligand": {"RhCl(CO)2*": [{"step": "RhCl(CO)2* → RhCl(CO)* + CO*", "values": "as above"}, {"step": "RhCl(CO)2* → Rh(CO)2* + Cl*", "rev-vdW-DF2": [-0.5, 0.09, 11.5, 11.6, 11.7], "r²SCAN+rVV10": [-0.59, 0.06, 11.8, 11.9, 12.0], "optB88-vdW": [-0.47, 0.1, 11.4, 11.5, 11.7], "RPBE": [-0.42, 0.14, 10.9, 11.2, 11.3], "bonds_at_the_saddle": "Rh–Cl 3.14 Å", "log10_prefactor": 12.4}, {"step": "RhCl(CO)2* + Al* → Rh(CO)2* + AlCl*", "rev-vdW-DF2": [-0.57, 0.16, 10.9, 11.2, 11.4], "r²SCAN+rVV10": [-0.57, 0.2, 10.4, 10.8, 11.1], "optB88-vdW": [-0.63, 0.15, 11.0, 11.3, 11.5], "RPBE": [-1.01, 0.2, 10.5, 10.9, 11.1], "bonds_at_the_saddle": "Rh–Cl 3.47 Å, Cl–Al 2.75 Å", "log10_prefactor": 12.6}, {"step": "RhCl(CO)2* → RhCl(CO)2(g)", "rev-vdW-DF2": [4.02, 4.02, -24.6, -17.2, -12.1], "r²SCAN+rVV10": [4.56, 4.56, -30.3, -22.0, -16.1], "optB88-vdW": [3.98, 3.98, -24.1, -16.9, -11.8], "RPBE": [2.44, 2.44, -7.8, -3.4, -0.3], "log10_prefactor": 18.1}], "Al(CH3)3*": [{"step": "Al(CH3)3* → Al(CH3)2* + CH3*", "values": "as above"}, {"step": "Al(CH3)3* → Al(CH3)* + 2 CH3*, with no saddle by assumption", "note": "Many starts of Al(CH3)3* fell apart as they relaxed on the learned potential PET-MAD, so the simulation lets it split and rejoin with no saddle, beside any path that has one. DFT didn't test that.", "reaction_energy_eV": {"rev-vdW-DF2": -0.93, "r²SCAN+rVV10": -0.89, "optB88-vdW": -0.9, "RPBE": -1.06}}, {"step": "RhCl(CO)2* + Al(CH3)3* → Al(CH3)3Cl* + Rh(CO)2*", "note": "Its top is the highest of several saddles.", "rev-vdW-DF2": [0.95, 0.95, 4.8, 6.7, 8.1], "r²SCAN+rVV10": [1.23, 1.23, 1.9, 4.3, 6.0], "optB88-vdW": [0.72, 0.72, 7.3, 8.8, 9.8], "RPBE": [0.27, 0.27, 10.8, 11.0, 11.1], "bonds_at_the_saddle": "Rh–Cl 2.59 Å, Al–Cl 3.67 Å", "log10_prefactor": 15.1}, {"step": "Al(CH3)3* → Al(CH3)3(g)", "rev-vdW-DF2": [2.33, 2.33, -5.1, -0.9, 2.0], "r²SCAN+rVV10": [2.85, 2.85, -10.7, -5.5, -1.9], "optB88-vdW": [2.2, 2.2, -3.7, 0.3, 3.0], "RPBE": [0.78, 0.78, 11.5, 12.8, 13.1], "log10_prefactor": 19.6}], "CO*": [{"step": "CO* → CO(g)", "values": "as above"}, {"step": "CO* → C* + O*", "rev-vdW-DF2": [0.24, 2.0, -8.6, -5.0, -2.5], "r²SCAN+rVV10": [0.05, 2.01, -8.7, -5.1, -2.5], "optB88-vdW": [0.37, 2.13, -10.0, -6.1, -3.4], "RPBE": [0.64, 2.31, -11.9, -7.7, -4.8], "bonds_at_the_saddle": "C–O 1.87 Å", "log10_prefactor": 12.6}], "CH3*": [{"step": "CH3* → CH2* + H*", "values": "as above"}, {"step": "CH3* → CH3(g)", "rev-vdW-DF2": [2.21, 2.21, -6.4, -2.5, 0.2], "r²SCAN+rVV10": [2.2, 2.2, -6.3, -2.4, 0.3], "optB88-vdW": [2.13, 2.13, -5.6, -1.8, 0.8], "RPBE": [1.59, 1.59, 0.2, 3.0, 4.9], "log10_prefactor": 16.9}]}, "the_precursor_alone": {"about": "One dose and purge of the precursor on the clean face at 400 °C, in rev-vdW-DF2's simulation.", "gases_given_off_less_taken_up_per_nm2": {"CO(g)": 5100, "RhCl(CO)2(g)": -2600, "Cl2(g)": 1300, "[RhCl(CO)2]2(g)": -4.0, "Cl(g)": 0.021}, "left_on_each_nm2": {"Cl*": 6.9}, "doubt": "For its gases to leave at 400 °C, the model's crowding has to weaken their binding: Cl2's by at least 2.6 eV. On a real face they may stay, or react in another way.", "one_of_its_routes": "RhCl(CO)2(g) → Rh(s) + 1/2 Cl2(g) + 2 CO(g)", "steps": [{"step": "RhCl(CO)2(g) → RhCl(CO)2*", "values": "as above"}, {"step": "RhCl(CO)2* → RhCl(CO)* + CO*", "values": "as above"}, {"step": "RhCl(CO)* → RhCl* + CO*", "values": "as above"}, {"step": "RhCl* → Rh* + Cl*", "values": "as above"}, {"step": "CO* → CO(g)", "times": "2", "values": "as above"}, {"step": "2 Cl* → Cl2(g)", "times": "1/2", "note": "No minimum was found for Cl2*, whose pieces stand for it.", "rev-vdW-DF2": [4.83, 4.83, -35.2, -26.4, -20.2], "r²SCAN+rVV10": [5.54, 5.54, -42.8, -32.6, -25.5], "optB88-vdW": [4.77, 4.77, -34.6, -25.9, -19.8], "RPBE": [3.73, 3.73, -23.5, -16.7, -12.0], "log10_prefactor": 16.1}, {"step": "Rh* → Rh(s)", "values": "as above"}]}, "by_thermodynamics": {"about": "Each reactant's most favourable overall reaction by itself or with the film, whatever its rate, among the calculated solids and this network's gases, by rev-vdW-DF2's free energy at 300 °C.", "[RhCl(CO)2]2": {"reaction": "[RhCl(CO)2]2(g) → 2 Rh(s) + 2 C(s) + 2 CO2(g) + Cl2(g)", "electronic energy, and free energy at 200, 300 and 400 °C with each gas at 1 bar, in eV": {"rev-vdW-DF2": [-0.03, -0.9, -1.07, -1.24], "r²SCAN+rVV10": [0.23, -0.64, -0.81, -0.98], "optB88-vdW": [0.19, -0.68, -0.85, -1.02], "RPBE": [0.94, 0.07, -0.1, -0.27]}, "agreement": "The functionals agree on the sign at 300 °C, where they differ by up to 0.97 eV, or 137% of its mean size."}, "Al(CH3)3": {"reaction": "Rh(s) + Al(CH3)3(g) → RhAl(s) + 3/4 C(s) + 9/4 CH4(g)", "electronic energy, and free energy at 200, 300 and 400 °C with each gas at 1 bar, in eV": {"rev-vdW-DF2": [-3.41, -3.72, -3.79, -3.85], "r²SCAN+rVV10": [-3.62, -3.93, -4.0, -4.06], "optB88-vdW": [-3.25, -3.56, -3.63, -3.69], "RPBE": [-3.27, -3.58, -3.65, -3.71]}, "agreement": "The functionals agree on the sign at 300 °C, where they differ by up to 0.37 eV, or 10% of its mean size."}}, "decomposition_in_the_gas": {"method": "Single points in Gaussian bases in our DFT code, on PBE0-D3(BJ) structures, for the single steps that a search with the learned potential OrbMol-v2 found likeliest. Saddles have transition-state theory's rates, and bonds that break without one a ceiling, from rejoining at every collision. The rates are for 10 Pa of the vapour in 100 Pa of N2, and are forward ones alone, so less is lost where the products rejoin. Surfaces, chains and routes of several steps aren't counted, and can be far faster. Against 5 measured rates of silanes' and aluminium alkyls' eliminations at high pressure, the rates were off by a mean factor of 18.1 in ωB97M-V, 19.8 in PBE0-D3(BJ) and 86.0 in r²SCAN-D4. As free-energy barriers, in ωB97M-V, 8 differences between them of over 0.2 eV (0.68 on average) were 29% off, and 100% had the right sign. So ωB97M-V missed our pass mark (tenfold, with differences under 50% off and 85% right in sign). No transition metal's rate was checked, nor the slowing at low pressure. These rates aren't in the simulation.", "[RhCl(CO)2]2": {"fastest_at_400_°C": "Rh2Cl2(CO)4 → Rh2Cl2(CO)3 + CO", "log10 of a ceiling on the calculated channels' forward rate per second at 200, 300 and 400 °C": {"ωB97M-V": [-3.2, 0.6, 3.3], "PBE0-D3(BJ)": [-6.4, -2.0, 1.1], "r²SCAN-D4": [-8.6, -3.8, -0.5], "ωB97M(2)": [-6.1, -1.8, 1.2]}, "notes_on_the_results": {"doubts": ["The splitting of Rh2Cl2(CO)4 isn't counted as decomposition. In ωB97M-V, under 0.1% of the formula units in 10 Pa are single RhCl(CO)2 at 100 °C, and 0.156% at 400 °C. The total lacks their reactions with each other, and the oligomers' own channels, but for a neutral ligand's loss."]}}, "Al(CH3)3": {"fastest_at_400_°C": "Al(CH3)3 → Al(CH3)2 + CH3", "log10 of a ceiling on the calculated channels' forward rate per second at 200, 300 and 400 °C": {"ωB97M-V": [-21.6, -14.8, -9.9], "PBE0-D3(BJ)": [-18.9, -12.6, -8.1], "r²SCAN-D4": [-17.6, -11.4, -7.1], "ωB97M(2)": [-21.1, -14.3, -9.6], "CCSD(T)": [-20.3, -13.7, -9.0]}}}}, "simulated_growth": {"about": "Simulated every 25 °C. Growth is the metal's atoms a nm² in the last cycle, and counts from 0.15. It's unlimited, as in chemical vapour deposition, if it's over 30 or if a dose of the precursor by itself still deposits over a quarter as much after 200 to 1,900 s of it, on the shared steps, which lack any traps or routes that this cycle's add. That deposit may then still be changing, by tenfold or more. What one reactant deposits otherwise is named at about that share, and etching is a net loss of the metal. Such rates assume an endless supply of gas. Self-limited growth needn't be saturated, since the cycle may clear the residues that stop a reactant by itself. A window is where growth is self-limited, the metal's share of the deposit is within 9 at.% of the film's, the precursor doesn't go on depositing with its residues, and no foreign solid is named. One is named only if it's favoured at the end of every dose (in unlimited growth, of the precursor's), among the elements and the incomplete set of compounds, nearly all binary, that were calculated. The face also has to hold over one atom a nm² of each of its foreign elements, even if only in whole ligands, so a solid may be favoured within a window too. Of several, the one that gains most for each of its atoms is named, though another may be more stable. Where the cycles swing, and no solid passes that test in all of them, one that passes it in over half of them is named. All four functionals put every checked deposition from a halide, a carbonyl or RuO4 too far uphill, by about half of its enthalpy's mean size, so a lack of growth, or etching, may be false even where they agree.", "doubt": "The precursor's carbon has no sink in the model's main runs, so any that stays shuts the face, and limits the growth by assumption. A lack of deposition by the precursor alone, or a window's upper end, is therefore no sign that it's stable. In the other limit, if its carbon can also become graphite with no barrier, which may be too easy, the precursor alone first goes on depositing at 200 °C in rev-vdW-DF2. Only bare C atoms and chains become graphite, so any other fragments can jam the face, and delay that by over 100 K. RhCl3 (which is assumed to be as volatile as RhI3) leaves as fast as its vapour pressure in the model allows at 475 to 575 °C in rev-vdW-DF2; 550 to 650 °C in r²SCAN+rVV10; 525 to 650 °C in optB88-vdW. That rate is an upper bound, and the pressure can be several powers of ten off, so any etching, onset or end of growth there is unsure. At 400 °C in optB88-vdW, where no growth is given, Rh starts to deposit within 200 more cycles, though perhaps not as the pure film. A functional was run so long at one temperature at most, so growth may start late at others too. Near or below the simulated amounts of C*, DFT's layers rebuild the face or react, so their saturation is unsure, and a real face may go on reacting.", "rev-vdW-DF2": {"outcomes": {"50 to 450 °C": "no growth of Rh, with solid C favoured", "475 to 650 °C": "unlimited growth, with solid C favoured"}, "°C": [100, 150, 200, 250, 300, 350, 400], "Rh in a cycle": [0, 0, 0, 0, 0.0094, 0, 0.0084], "Rh from the precursor alone, with no sink for its carbon": [0, 0.011, 0.39, 7.4, 78, 530, 2600], "Rh from the precursor alone, if its residues can form solids, and its carbon graphite, with no barrier": [0, 0.011, 0.39, 7.4, 78, 530, 2600], "still_changing_in_the_last_cycle": "300 and 450 to 475 °C", "earlier_cycles_that_did_grow_where_the_last_doesn't,_if_ten_or_more": {"350 °C": 13}, "C left in broken ligands by its first dose": [0, 0, 0, 0, 0, 0, 0], "at_400_°C_where_the_cycles_give_no_growth": {"left_on_each_nm2": {"C*": 16, "AlCl*": 9.4, "Al*": 8.7}, "most_limiting_step": "Rh(CO)2* → Rh(CO)* + CO*, in the dose and purge of [RhCl(CO)2]2. Its barrier on the bare face is 0.18 eV. Made ten times faster both ways, it raises the growth a few cycles later from 0.0085 to 0.015, the most of 1 tried that pile up no residue. Over the last 20 of 200 more cycles the mean growth is 0.023 with that haste, and 0.0094 without."}}, "r²SCAN+rVV10": {"outcomes": {"50 to 650 °C": "no growth of Rh, with solid C favoured"}, "°C": [100, 150, 200, 250, 300, 350, 400], "Rh in a cycle": [0, 0, 0, 0, 0, 0, 0], "Rh from the precursor alone, with no sink for its carbon": [0, 0, 0, 0.075, 1.3, 15, 120], "Rh from the precursor alone, if its residues can form solids, and its carbon graphite, with no barrier": [0, 0, 0, 0.075, 1.3, 15, 120], "C left in broken ligands by its first dose": [0, 0, 0, 0, 0, 0, 0], "at_400_°C_where_the_cycles_give_no_growth": {"left_on_each_nm2": {"C*": 16, "Al*": 10, "AlCl*": 9.8}, "most_limiting_step": "The face is still slowly filling with Cl, of which the doses remove less than they bring."}}, "optB88-vdW": {"outcomes": {"50 to 400 °C": "no growth of Rh, with solid C favoured", "425 to 650 °C": "unlimited growth, with solid C favoured"}, "°C": [100, 150, 200, 250, 300, 350, 400], "Rh in a cycle": [0, 0, 0, 0, 0.027, 0, 0.067], "Rh from the precursor alone, with no sink for its carbon": [0, 0.011, 0.4, 6.8, 63, 400, 1900], "Rh from the precursor alone, if its residues can form solids, and its carbon graphite, with no barrier": [0, 0.011, 0.4, 6.8, 63, 400, 1900], "still_changing_in_the_last_cycle": "300 and 400 °C", "earlier_cycles_that_did_grow_where_the_last_doesn't,_if_ten_or_more": {"325 °C": 10}, "where_the_layer_swings_from_cycle_to_cycle_so_that_the_last_ones'_mean_is_given": "425 to 500 °C", "C left in broken ligands by its first dose": [0, 0, 0, 0, 0, 0, 0], "at_400_°C_where_the_cycles_give_no_growth": {"left_on_each_nm2": {"C*": 15, "AlCl*": 8.7, "Al*": 7.5}, "Rh in a cycle, as the mean of the last 20 of 200 more": 1.7, "most_limiting_step": "None was confirmed. Making Al(CH3)3* → Al(CH3)* + 2 CH3* ten times faster both ways raises the growth a few cycles later from 0.074 to 1.5, the most of 14 tried that pile up no residue, but that gain fades. Over the last 20 of 200 more cycles the mean growth is 1.5 with that haste, and 1.7 without. No other step was followed so long."}}, "RPBE": {"outcomes": {"50 to 450 °C": "no growth of Rh, with solid C favoured", "475 to 650 °C": "unlimited growth, with solid C favoured"}, "°C": [100, 150, 200, 250, 300, 350, 400], "Rh in a cycle": [0.012, 0, 0, 0, 0.065, 0.0054, 0.051], "Rh from the precursor alone, with no sink for its carbon": [0, 0.097, 2.5, 36, 320, 1800, 6300], "Rh from the precursor alone, if its residues can form solids, and its carbon graphite, with no barrier": [0, 0.097, 2.5, 36, 320, 1800, 6300], "still_changing_in_the_last_cycle": "75 and 425 °C", "earlier_cycles_that_did_grow_where_the_last_doesn't,_if_ten_or_more": {"325 °C": 25, "350 °C": 17, "375 °C": 10}, "C left in broken ligands by its first dose": [0, 0, 0, 0, 0, 0, 0], "at_400_°C_where_the_cycles_give_no_growth": {"left_on_each_nm2": {"C*": 12, "AlCl*": 7.0, "Al*": 3.8}, "most_limiting_step": "None was confirmed. Making Rh(CO)2* → Rh(CO)* + CO* ten times faster both ways raises the growth a few cycles later from 0.049 to 0.12, the most of 8 tried that pile up no residue, but that gain fades. Over the last 20 of 200 more cycles the mean growth is 0.036 with that haste, and 0.032 without. No other step was followed so long."}}, "rev-vdW-DF2, if every adsorbate crowds every other": {"50 to 375 °C": "no growth of Rh, with solid C favoured", "400 to 650 °C": "unlimited growth, with solid C favoured"}, "rev-vdW-DF2, if a metal atom can join or leave the film with one halogen, as at a kink": {"50 to 450 °C": "no growth of Rh, with solid C favoured", "475 to 650 °C": "unlimited growth, with solid C favoured"}}, "one_simulated_cycle": {"about": "Cycle 100 of rev-vdW-DF2's simulation at 400 °C, on each nm². Only the largest amounts are given.", "doses": [{"dose": "[RhCl(CO)2]2", "gases_given_off_less_taken_up": {"CO(g)": 0.017, "RhCl(CO)2(g)": -0.0084}, "left_after_its_purge": {"C*": 16, "AlCl*": 9.4, "Al*": 8.7}}, {"dose": "Al(CH3)3", "gases_given_off_less_taken_up": {"HCl(g)": 0.0067}, "left_after_its_purge": {"C*": 16, "AlCl*": 9.4, "Al*": 8.7}}]}, "simulated_window_up_to_400_°C": {"rev-vdW-DF2": "none", "r²SCAN+rVV10": "none", "optB88-vdW": "none", "RPBE": "none", "agreement": "No functional has one.", "rev-vdW-DF2, if every adsorbate crowds every other": "none", "rev-vdW-DF2, if a metal atom can join or leave the film with one halogen, as at a kink": "none"}}